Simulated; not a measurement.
{"formula": "LiSr2ReO6", "space_group": "I4/m", "property": "relaxed structure and formation energy", "method": {"name": "r²SCAN", "program": "dft", "known_error": "On oxides and halides in our tests, it missed measured formation enthalpies by 0.07 eV per atom and volumes by 1% on average. Its competing phases and elements may have used one too. Put on one zero, their energies agreed within 0.13 meV per atom in nine of ten, but about one magnetic run in fifty ended in another state."}, "notes": ["A learned potential took the relaxation's first steps, and DFT finished it. No distortion of lower symmetry was looked for, except any that an order of spins or orbitals brings, so the crystal may be unstable against one.", "The values with spin–orbit coupling rest on a further run, with no atom moved. All the others leave it out.", "The hull is built from a list of measured and predicted phases of these elements, in the same method. Most of those were relaxed by a learned potential and then loosely by DFT, which in a few left the potential's cell as it was.", "In our tests the cohesive energies of 22 transition metals missed by 0.4 eV per atom on average, and a compound carries its elements' errors in proportion.", "A label such as O1 counts that element's sites, in the structure's order.", "The formation energy is relative to bcc Li, fcc Sr (ferromagnetic in r²SCAN, unlike the real metal; the moments lower that metal by about 8 meV per Sr atom), hcp Re and O₂ molecules.", "The gap in r²SCAN is typically 20 to 30% too narrow, by our tests."], "structure": {"cell": {"a": 5.527, "c": 7.969}, "sites": [["Li", "2a", 0, 0, 0], ["Sr", "4d", 0, 0.5, 0.25], ["Re", "2b", 0, 0, 0.5], ["O", "4e", 0, 0, 0.2643], ["O", "8h", 0.2245, 0.3033, 0]], "relaxed_in": "r²SCAN", "before_relaxation": {"source": "a calculated one from the Materials Project", "space_group": "I4/m", "cell": {"a": 5.617, "c": 8.06}, "sites": [["Li", "2a", 0, 0, 0], ["Sr", "4d", 0, 0.5, 0.25], ["Re", "2b", 0, 0, 0.5], ["O", "4e", 0, 0, 0.2625], ["O", "8h", 0.2248, 0.303, 0]]}}, "values": {"formation_energy_eV_per_atom": -2.578, "energy_above_hull_meV_per_atom": 0, "cohesive_energy_eV_per_atom": 5.55, "band_gap_eV": 2.34, "gap_is_direct": false, "least_direct_gap_eV": 2.35, "density_g_per_cm3": 6.33, "volume_Å3_per_atom": 12.17, "magnetic_order": "none", "formation_energy_with_spin_orbit_eV_per_atom": -2.572, "band_gap_with_spin_orbit_eV": 2.31, "least_direct_gap_with_spin_orbit_eV": 2.33, "dimensions_of_bonding": 3, "is_polar": false, "nearest_neighbours_Å": {"Re–O": 1.87, "Li–O": 2.09, "Sr–O": 2.59}, "neighbours": {"Li": "6 O (4 at 2.09 and 2 at 2.11 Å) [LiO₆ octahedron]", "Sr": "12 O (4 at 2.59, 4 at 2.77 and 4 at 3.02 Å) [SrO₁₂ cuboctahedron]", "Re": "6 O (4 at 1.87 and 2 at 1.88 Å) [ReO₆ octahedron]", "O1": "1 Re at 1.88 Å, 1 Li at 2.11 Å and 4 Sr at 2.77 Å", "O2": "1 Re at 1.87 Å, 1 Li at 2.09 Å and 4 Sr (2 at 2.59 and 2 at 3.02 Å)"}, "shortest_distances_of_other_pairs_Å": {"Li–Sr": 3.41, "Sr–Re": 3.41, "Li–Re": 3.91, "Sr–Sr": 3.91}, "lowest_mixture_of_other_formulas": [{"formula": "Sr5Re2O12", "space_group": "R-3c", "share_of_atoms": 0.76, "formation_energy_eV_per_atom": -2.682, "structure_is_from": "the Materials Project"}, {"formula": "Li5ReO6", "space_group": "C2/m", "share_of_atoms": 0.24, "formation_energy_eV_per_atom": -2.145, "structure_is_from": "the Materials Project"}], "energy_above_that_mixture_meV_per_atom": -26}, "notes_on_the_results": {"notes": ["Through its 6 O, Li shares faces with 8 Sr, and corners with 6 Re. Through its 12 O, Sr shares faces with 4 Li, 6 Sr and 4 Re, and corners with 12 Sr. Through its 6 O, Re shares faces with 8 Sr, and corners with 6 Li.", "Another structure of this formula, one from the Materials Project in space group Fm-3m, lies 7 meV per atom above the crystal.", "The relaxed crystal is itself among the listed phases, one from the Materials Project, and the Materials Project or the COD lists a sample in its space group.", "No moments survive from a start with parallel spins.", "The band gap is indirect, from a point near k = (0.2, 0.2, 0) to the zone-boundary point k = (0.5, 0.5, 0). The least direct gap lies at the zone-boundary point k = (0.5, 0.5, 0). Here k is in the reciprocal axes of the conventional cell."]}, "run_times": {"relaxation_and_ground_state": ["r²SCAN single point, 3 runs (10 atoms): from 6 s (4×4×4 k-mesh) to 11 s (300 k-points) on 4 vCPUs, summing to 25 s.", "r²SCAN relaxation (10 atoms, 4×4×4 k-mesh, 6 steps): 11 s on 4 vCPUs (Intel Xeon).", "r²SCAN single point with band energies, 2 runs (10 atoms, 4×4×4 k-mesh): 6 s (bands at 30 k-points) and 10 s (bands at 82 k-points) on 4 vCPUs (AMD EPYC).", "r²SCAN+SOC single point with band energies (10 atoms, 4×4×4 k-mesh, bands at 9 k-points): 11 s on 4 vCPUs (AMD EPYC).", "Together these used 4.2 vCPU-minutes."]}}